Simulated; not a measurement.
{"material": "amorphous In₆₆Sn₁₇Zn₁₇ oxide", "family": "amorphous oxide semiconductors", "design": {"base": "In", "second": "Zn", "second_percent": 17, "third": "Sn", "third_percent": 17, "fourth": null, "fourth_percent": 0}, "nominal_atomic_percent": {"In": 26.4, "O": 60.0, "Sn": 6.8, "Zn": 6.8}, "method": "One cell of this glass, which learned potentials quenched from the melt and DFT then relaxed. One cell's values scatter about the glass's. Springs kept the hot anions from pairing. So fast a quench leaves more disorder than a real glass has, and the composition may really crystallise or unmix. VASP then calculated the cells in r²SCAN+rVV10 at one k-point, without spin. A cell counts as relaxed if no force is over 0.15 eV/Å. A learned potential proposes how the ions follow a strain or a field, and directions in which it slides are pinned. That can leave one cell's modulus a fifth too high. The moduli are Voigt's averages, an upper bound. Neighbours are counted within 1.32 times the cation's usual distance to its three nearest anions, and their means are over the cations. The mean bond length averages each kind of bond's median. The formation energy is from the elements' crystals and molecules, whose runs had their own cutoff and k-meshes, with no correction. The electrons' responses are plain r²SCAN's. ε∞ is from our DFT code, by perturbation theory on a 3×3×3 mesh, with the cells as VASP had relaxed them. The ions' part of κ is VASP's, with Born charges from a finite field at one k-point. The spectrum is VASP's, of independent electrons on a 3×3×3 mesh, with the empty bands raised by HSE06's shift. Tauc's line is fitted where α is 30,000 to 200,000 per cm, and no gap is given where it ends well below the cells' lowest transitions. The index is at 633 nm, from our DFT code's ε∞, with that spectrum's dispersion.", "check_against_measurements": {"summary": "Against measurements on dense films and bulk glasses of oxides and oxynitrides, this method's mean error, and its root-mean-square error in a change, were: density 1% low and 5% (45 cases); Young's modulus 18% low and 21% (29 cases); index 1% high and 3% (34 cases); dielectric constant κ 3% low and 37% (76 cases); Tauc gap 13% low and 23% (31 cases, and 1 with no value). Over amorphous materials of all sorts, they were 1% high and 2% for 50 bond lengths, and 1% high and 13% for 53 coordination numbers. No formation energy or thermal conductivity was compared. Those cases had ε∞ from VASP's finite field at one k-point, so the index and κ with our DFT code's ε∞ haven't been compared with measurements.", "properties": {"density": {"bar": "met", "least_change_taken_as_resolved": "12%"}, "Young's modulus": {"bar": "missed, with an error in a change of 21% (23% among films), against a bar of 11% and 64% for predicting no change", "least_change_taken_as_resolved": "26%"}, "refractive index": {"bar": "missed, with an error in a change of 4.1% among films, against a bar of 3.5% and 19% for predicting no change", "least_change_taken_as_resolved": "7%"}, "dielectric constant κ": {"bar": "missed, with an error in a change of 37% (45% among films), against a bar of 15% and 90% for predicting no change", "least_change_taken_as_resolved": "57%"}, "mean bond length": {"bar": "missed, with an error in a change of 2.7% among films, against a bar of 2% and 22% for predicting no change", "least_change_taken_as_resolved": "4%"}, "mean coordination number": {"bar": "missed, with an error in a change of 13% (15% among films), against a bar of 10% and 69% for predicting no change", "least_change_taken_as_resolved": "17%"}}}, "atoms_in_the_cell": {"In": 26, "O": 60, "Sn": 7, "Zn": 7}, "density_g_per_cm3": 6.794, "youngs_modulus_gpa": 107.721, "mean_coordination": 5.5, "mean_bond_length_angstrom": 2.117, "formation_energy_ev_per_atom": -1.758, "static_dielectric_constant": 16.304, "refractive_index": 2.213, "bulk_modulus_gpa": 113.262, "shear_modulus_gpa": 40.15, "electronic_dielectric_constant": 4.55, "hse06_gap_between_levels_at_gamma_ev": 2.083, "failures": [], "structure_from_the_learned_potential": {"cubic_cell_side_angstrom": 10.867, "positions_angstrom": {"In": [[1.6, 6.874, 8.768], [7.619, 6.56, 10.563], [6.168, 4.042, 1.466], [2.941, 4.321, 2.621], [0.393, 3.64, 8.077], [5.464, 6.931, 2.976], [8.471, 8.448, 4.633], [10.327, 0.429, 5.634], [2.188, 2.338, 5.513], [8.42, 1.445, 2.493], [4.158, 9.607, 8.258], [9.858, 1.371, 10.335], [3.448, 5.692, 5.973], [4.625, 4.728, 9.187], [4.341, 7.474, 0.107], [1.844, 7.164, 2.401], [10.814, 4.352, 0.35], [7.992, 3.883, 8.128], [6.412, 7.422, 7.484], [7.488, 0.187, 7.388], [4.59, 1.914, 7.665], [5.731, 2.669, 4.796], [9.903, 8.943, 1.4], [0.5, 4.961, 4.697], [2.264, 10.304, 3.156], [4.791, 1.116, 2.169]], "O": [[8.888, 7.654, 2.733], [3.272, 6.172, 9.814], [7.79, 6.013, 8.528], [5.83, 10.776, 0.722], [4.168, 10.858, 3.892], [2.779, 0.276, 10.008], [5.814, 1.005, 6.175], [9.643, 4.364, 6.876], [5.524, 8.328, 9.355], [2.365, 5.775, 4.062], [0.771, 1.836, 6.981], [2.456, 8.778, 9.252], [3.15, 0.375, 7.297], [10.242, 2.31, 1.326], [5.19, 8.965, 6.526], [2.028, 3.822, 0.805], [0.587, 10.011, 6.99], [7.764, 6.933, 5.883], [6.518, 1.243, 3.454], [4.788, 3.332, 2.941], [10.656, 7.585, 7.813], [5.022, 5.751, 7.435], [7.881, 9.097, 8.052], [0.555, 5.204, 9.416], [8.85, 5.226, 0.728], [3.381, 3.054, 8.965], [8.945, 1.531, 6.898], [2.334, 7.321, 6.784], [1.294, 0.747, 4.441], [5.886, 5.313, 10.752], [3.169, 8.889, 1.364], [1.491, 3.279, 3.749], [9.488, 3.256, 9.485], [0.646, 10.374, 1.681], [9.383, 4.463, 4.117], [8.681, 8.392, 10.566], [7.405, 2.474, 0.927], [6.235, 7.697, 1.101], [0.04, 10.357, 9.705], [10.275, 9.402, 4.777], [5.096, 5.989, 4.731], [6.297, 8.771, 3.613], [4.774, 2.457, 0.365], [10.494, 6.777, 5.226], [2.73, 1.23, 1.783], [5.617, 0.318, 8.765], [0.27, 5.592, 2.241], [6.237, 2.97, 8.831], [0.958, 2.047, 9.626], [9.642, 1.749, 4.111], [7.665, 10.186, 5.41], [7.038, 5.362, 2.919], [3.781, 6.232, 1.858], [0.72, 7.884, 0.624], [8.047, 0.493, 9.715], [1.912, 8.48, 4.059], [1.662, 4.395, 6.429], [7.123, 3.702, 5.931], [4.05, 3.131, 5.948], [8.501, 10.371, 1.857]], "Sn": [[0.807, 8.291, 5.84], [1.737, 9.623, 0.105], [5.703, 10.185, 4.972], [6.362, 1.464, 10.336], [9.102, 5.694, 2.638], [2.73, 2.191, 10.765], [1.407, 0.406, 8.323]], "Zn": [[6.876, 5.4, 5.105], [6.808, 9.458, 1.803], [9.709, 8.886, 8.842], [8.933, 3.035, 5.454], [7.105, 9.476, 9.898], [0.529, 1.833, 2.846], [9.424, 6.33, 6.951]]}}, "structure_relaxed_by_dft": {"cubic_cell_side_angstrom": 10.855, "positions_angstrom": {"In": [[1.599, 6.86, 8.762], [7.619, 6.548, 10.539], [6.173, 4.056, 1.467], [2.933, 4.309, 2.626], [0.389, 3.637, 8.076], [5.45, 6.934, 2.978], [8.462, 8.449, 4.62], [10.303, 0.42, 5.629], [2.191, 2.31, 5.518], [8.414, 1.454, 2.487], [4.148, 9.587, 8.242], [9.835, 1.365, 10.335], [3.445, 5.673, 5.971], [4.627, 4.71, 9.169], [4.343, 7.454, 0.102], [1.84, 7.151, 2.401], [10.79, 4.348, 0.358], [7.984, 3.864, 8.105], [6.407, 7.415, 7.47], [7.475, 0.186, 7.388], [4.581, 1.911, 7.656], [5.732, 2.675, 4.793], [9.895, 8.94, 1.385], [0.498, 4.941, 4.717], [2.269, 10.291, 3.154], [4.779, 1.139, 2.175]], "O": [[8.887, 7.656, 2.722], [3.271, 6.151, 9.797], [7.79, 5.997, 8.505], [5.801, 10.778, 0.735], [4.163, 0.011, 3.898], [2.774, 0.279, 9.995], [5.812, 1.014, 6.172], [9.645, 4.358, 6.854], [5.522, 8.311, 9.339], [2.353, 5.765, 4.065], [0.752, 1.832, 6.977], [2.461, 8.762, 9.249], [3.136, 0.378, 7.28], [10.218, 2.309, 1.333], [5.197, 8.973, 6.515], [2.008, 3.816, 0.814], [0.586, 9.991, 6.988], [7.757, 6.937, 5.871], [6.519, 1.249, 3.453], [4.787, 3.331, 2.942], [10.654, 7.565, 7.794], [5.024, 5.749, 7.427], [7.884, 9.081, 8.029], [0.546, 5.202, 9.418], [8.821, 5.203, 0.737], [3.358, 3.047, 8.946], [8.931, 1.533, 6.904], [2.351, 7.323, 6.779], [1.296, 0.73, 4.447], [5.883, 5.314, 10.731], [3.178, 8.882, 1.373], [1.491, 3.266, 3.763], [9.466, 3.247, 9.475], [0.649, 10.367, 1.677], [9.388, 4.432, 4.087], [8.687, 8.369, 10.545], [7.388, 2.47, 0.924], [6.232, 7.687, 1.102], [0.03, 10.343, 9.697], [10.272, 9.388, 4.762], [5.082, 5.996, 4.732], [6.288, 8.771, 3.611], [4.758, 2.472, 0.358], [10.481, 6.766, 5.205], [2.712, 1.238, 1.781], [5.593, 0.309, 8.761], [0.268, 5.597, 2.22], [6.224, 2.959, 8.816], [0.947, 2.046, 9.624], [9.633, 1.734, 4.108], [7.677, 10.195, 5.401], [7.035, 5.365, 2.932], [3.775, 6.218, 1.854], [0.731, 7.876, 0.616], [8.028, 0.492, 9.704], [1.917, 8.469, 4.055], [1.671, 4.387, 6.446], [7.121, 3.704, 5.929], [4.045, 3.132, 5.935], [8.491, 10.368, 1.841]], "Sn": [[0.811, 8.275, 5.831], [1.746, 9.615, 0.111], [5.711, 10.191, 4.961], [6.342, 1.459, 10.326], [9.098, 5.698, 2.643], [2.72, 2.197, 10.752], [1.395, 0.406, 8.315]], "Zn": [[6.869, 5.403, 5.1], [6.793, 9.452, 1.792], [9.71, 8.873, 8.819], [8.931, 3.026, 5.442], [7.11, 9.458, 9.877], [0.536, 1.829, 2.844], [9.4, 6.321, 6.95]]}}, "run_times": ["r²SCAN response to a field in our DFT code, 4 runs (97 to 100 atoms): 29 to 38 s each on one H100."]}